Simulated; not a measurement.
{"formula": "HfBi2", "space_group": "I4/mcm", "property": "orbital make-up of the electronic states", "method": {"name": "r²SCAN+rVV10, with Löwdin's projections of the states", "program": "our DFT code", "known_error": "In our tests on 61 crystals, our DFT code and VASP agreed within 0.05 eV on a centre and 1 point on a share nine times in ten, but another choice of orbitals often changes a share by 10 to 60% of itself, and typically moves a centre by 0.1 eV, or by 0.3 for an early metal's d and 0.7 for a metal's p."}, "notes": ["Our DFT code projects the states on free atoms' orbitals, made orthogonal by Löwdin's method, and our own script averages over energy, so counts and shares are approximate.", "A shell's centre is the mean energy of the middle 80% of its filled states, over all its element's atoms, and its marks are the means around their 10% and 90% points. Its count includes its share of the bonds, so a formally empty shell has one too.", "Energies are from the Fermi level, and states are counted down to −17 eV. A shell may have gaps between its marks, so its centre is a mean and needn't be a level. Weight in a distant band can pull a mark far out, and the centre too.", "Densities of states are of both spins, and are converged to about 5%, except beside narrow peaks and in dips. Those at the Fermi level are averaged over about 0.1 eV, so beside a steep edge they take in its tail.", "The rest of the states lies in shells that aren't named, such as most elements' outer s, or in no orbital, as between the atoms. Most metals' empty p shells aren't projected on, so their neighbours' counts and shares take in part of that weight.", "These states are calculated without spin–orbit coupling, which would split Bi 6p and Hf 5d."], "structure": {"cell": {"a": 7.098, "c": 6.162}, "sites": [["Hf", "4a", 0, 0, 0.25], ["Bi", "8h", 0.1523, 0.6523, 0]], "relaxed_in": "r²SCAN+rVV10", "starting_structure": "a calculated one from the Open Quantum Materials Database"}, "values": {"filled_shells": {"Hf 5d": {"electrons_per_atom": 3.2, "centre_eV": -2.22, "lower_mark_eV": -7.5, "upper_mark_eV": -0.6}, "Bi 6s": {"electrons_per_atom": 1.7, "centre_eV": -11.21, "lower_mark_eV": -12.8, "upper_mark_eV": -7.8}, "Bi 6p": {"electrons_per_atom": 3.3, "centre_eV": -3.03, "lower_mark_eV": -6.3, "upper_mark_eV": -0.9}}, "states_at_the_fermi_level_per_eV_per_atom": 0.25, "mean_states_per_eV_per_atom_in_ranges_from_the_fermi_level": {"−1.5 to 0 eV": 0.61, "−0.3 to 0 eV": 0.22, "0 to 0.3 eV": 0.47, "0 to 1.5 eV": 0.54}, "shares_at_the_fermi_level_percent": {"Bi 6p": 52, "Hf 5d": 36, "Bi 6s": 6, "the rest": 6}, "states_at_the_fermi_level_per_eV_per_atom_of_its_element": {"Hf 5d": 0.28, "Bi 6s": 0.023, "Bi 6p": 0.2}}, "ground_state": {"method": "r²SCAN+rVV10", "program": "our DFT code", "energy_above_hull_meV_per_atom": 0, "magnetic_order": "none"}, "notes_on_the_results": {"notes": ["Within 1.5 eV of the Fermi level the density of states, per eV and atom and averaged over about 0.1 eV, is highest (0.90) at −1.15 eV. Within 1.5 eV of the Fermi level it is lowest (0.21) at −0.10 eV.", "The remaining notes are on the crystal's structure and ground state.", "Spin–orbit coupling takes the ground state's density of states at the Fermi level from 0.25 to 0.44 per eV per atom."]}, "run_times": {"this_property": ["Our DFT code, r²SCAN+rVV10 single point with density of states (6 atoms, 8×8×8 k-mesh, 14×14×14 k-mesh for the density of states): 16 s on 16 vCPUs (AMD EPYC)."]}}